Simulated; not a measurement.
{"formula": "Ag8VS6", "space_group": "Pmn2_1", "property": "band gap", "method": {"name": "HSE06, without phonons or spin–orbit coupling", "program": "dft", "known_error": "In our tests on 44 magnetic insulators of 3d metals, HSE06 missed the measured gap, mostly an edge of absorption, by 0.7 eV on average, and was usually too wide."}, "notes": ["HSE06 can open a false gap in a magnetic chalcogenide, pnictide or intermetallic compound of V, Cr, Fe, Co or Ni that is really a metal, or make a real gap far too wide: in one of our tests three times the measured one.", "Coordinates of k are in the reciprocal axes of the conventional cell.", "The remaining notes are on the crystal's structure and ground state.", "r²SCAN can give a metal moments that are too large, or that the real one lacks, and can choose the wrong order."], "caution": "The crystal's structure or ground state is in some doubt; see the notes after the results.", "structure": {"cell": {"a": 7.652, "b": 7.456, "c": 10.536}, "sites": [["Ag", "2a", 0, 0.1265, 0], ["Ag", "2a", 0, 0.1964, 0.4433], ["Ag", "4b", 0.1997, 0.0247, 0.2382], ["Ag", "4b", 0.2035, 0.6063, 0.8356], ["Ag", "4b", 0.2215, 0.6487, 0.1183], ["V", "2a", 0, 0.7636, 0.4901], ["S", "2a", 0, 0.3022, 0.2184], ["S", "2a", 0, 0.5275, 0.6219], ["S", "2a", 0, 0.7838, 0.981], ["S", "2a", 0, 0.9953, 0.6244], ["S", "4b", 0.2401, 0.7433, 0.3707]], "relaxed_in": "r²SCAN", "starting_structure": "a calculated one from the Alexandria database"}, "values": {"band_gap_eV": 1.03, "gap_type": "direct", "valence_top_at": "Γ", "conduction_bottom_at": "Γ", "least_direct_gap_eV": 1.03}, "ground_state": {"method": "r²SCAN", "program": "dft", "energy_above_hull_meV_per_atom": 14, "band_gap_eV": 0.0, "magnetic_order": "ferromagnetic"}, "notes_on_the_results": {"notes": ["Both edges belong to the majority spin.", "The valence bands are as high at a point near k = (0.33, 0, 0), to within 0.01 eV.", "The structure was relaxed as a metal's, since r²SCAN leaves it no gap.", "The remaining notes are on the crystal's structure and ground state.", "The ground state's bands, in r²SCAN, touch or overlap only slightly, and that functional can close a real gap."]}, "run_times": {"this_property": ["HSE06 single point with band energies (30 atoms, 24 k-points, bands at 12 k-points, spin-polarised): 3.3 min on 32 vCPUs (AMD EPYC)."]}}